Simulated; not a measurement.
{"formula": "LaRh2Ge2", "space_group": "I4/mmm", "property": "surface energy and work function", "of": {"face": "(1 0 1)", "terminations": ["La, with Rh at 0.97 Å beneath it as cut", "Rh, with Ge at 0.47 Å beneath it as cut"]}, "method": {"name": "r²SCAN on a slab", "program": "dft", "known_error": "In our r²SCAN tests, work functions were 0.2 eV too low on average and up to 0.7 (37 faces of 16 crystals), and five elements' mean surface energies within 21% of measurement; compounds' are untested."}, "notes": ["The surface stress is rough: in our test on one face of a metal, it went from 0.8 to 1.9 N/m with the mesh and the thickness.", "The cut breaks 16.7 La–Ge (3.26 Å), 16.7 La–Rh (3.39 Å), 8.3 Rh–Ge (2.46 Å) and 8.3 Rh–Rh (2.96 Å) bonds per nm², for the two new faces together.", "The slab's two sides differ, so its energy and stress are their means, and any pair of numbers is in the order of the terminations.", "The slab is bare and stoichiometric. A learned potential (PET-OMat) chose its cut and starting positions, from which r²SCAN relaxed it, with its middle held. A reconstruction may have been missed, and no other thickness was tried."], "caution": "The crystal's structure or ground state is in some doubt; see the notes after the results.", "structure": {"cell": {"a": 4.19, "c": 10.648}, "sites": [["La", "2a", 0, 0, 0], ["Rh", "4d", 0, 0.5, 0.25], ["Ge", "4e", 0, 0, 0.3714]], "relaxed_in": "r²SCAN", "starting_structure": "a calculated one from the Materials Project", "slab": {"atoms": 20, "thickness_A": 15.6, "surface_cell": {"a": 4.19, "b": 6.09, "gamma": 110.1}}}, "values": {"mean_surface_energy_J_per_m2": 1.49, "work_function_eV": [2.22, 4.85], "mean_tensile_surface_stress_averaged_over_directions_N_per_m": 1.2, "outer_atoms_move_out_from_slab_middle_A": [{"La": -0.17}, {"Rh": -0.36}]}, "ground_state": {"method": "r²SCAN", "program": "dft", "energy_above_hull_meV_per_atom": 0, "magnetic_order": "none"}, "notes_on_the_results": {"notes": ["Another cut of this face gives 1.44 J/m².", "The remaining notes are on the crystal's structure and ground state.", "Learned potentials relaxed some other structures of this formula and put them higher, and DFT didn't calculate them, so one may still be lower."]}, "run_times": {"this_property": ["The learned potential PET-OMat, first guess at the structure, which DFT may not use (5 atoms): 9 s on 4 vCPUs (AMD EPYC).", "The learned potential PET-OMat, screening and relaxations of candidate slabs, 3 runs (at most 112 atoms): from 37 s (1 face) to 2.6 min (13 faces) on 16 vCPUs (AMD EPYC), summing to 4.0 min.", "r²SCAN relaxation in a fixed cell, 5 runs (cell with vacuum): from 16 s (15 atoms, 81 k-points, 5 steps) to 86 s (40 atoms, 36 k-points, 6 steps) on 16 vCPUs (AMD EPYC), summing to 4.7 min.", "r²SCAN single point, 4 runs: from 14 s (5 atoms, 13×13×13 k-mesh) to 76 s (5 atoms, 2,184 k-points) on 4 vCPUs (AMD EPYC), summing to 3.2 min.", "r²SCAN single point, 6 runs: from 22 s (10 atoms, 1,300 k-points) to 62 s (30 atoms, 91 k-points, cell with vacuum) on 16 vCPUs (AMD EPYC), summing to 4.5 min.", "Together these used 3.8 vCPU-hours.", "These runs were for 5 cuts of its faces together."]}}